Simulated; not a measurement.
{"formula": "CaNi9Zn2", "space_group": "P4/mbm", "property": "relaxed structure and formation energy", "method": {"name": "r²SCAN", "program": "dft", "known_error": "On magnetic metals in our tests, it missed measured formation enthalpies by 0.08 eV per atom and volumes by 2% on average. Its competing phases and elements may have used any of our builds. Put on one zero, their energies agreed within 0.13 meV per atom in nine of ten, but about one magnetic run in fifty ended in another state."}, "notes": ["A learned potential took the relaxation's first steps, and DFT finished it. No distortion of lower symmetry was looked for, except any that an order of spins or orbitals brings, so the crystal may be unstable against one.", "The hull is built from a list of measured and predicted phases of these elements, in the same method. Most of those were relaxed by a learned potential and then loosely by DFT, which in a few left the potential's cell as it was.", "In our tests the cohesive energies of 22 transition metals missed by 0.4 eV per atom on average, and a compound carries its elements' errors in proportion.", "The states at the Fermi level are averaged over about 0.1 eV.", "A label such as Ni1 counts that element's sites, in the structure's order.", "The formation energy is relative to fcc Ca, ferromagnetic fcc Ni and hcp Zn.", "r²SCAN can give a metal moments that are too large, or that the real one lacks, and can choose the wrong order."], "structure": {"cell": {"a": 8.009, "c": 4.679}, "sites": [["Ca", "2a", 0, 0, 0], ["Ni", "2c", 0, 0.5, 0.5], ["Ni", "8j", 0.0658, 0.2117, 0.5], ["Ni", "8k", 0.1779, 0.6779, 0.2417], ["Zn", "4g", 0.3819, 0.8819, 0]], "relaxed_in": "r²SCAN", "before_relaxation": {"source": "a calculated one from the Alexandria database", "space_group": "P4/mbm", "cell": {"a": 8.078, "c": 4.743}, "sites": [["Ca", "2a", 0, 0, 0], ["Ni", "2c", 0, 0.5, 0.5], ["Ni", "8j", 0.0644, 0.2108, 0.5], ["Ni", "8k", 0.1782, 0.6782, 0.2427], ["Zn", "4g", 0.3814, 0.8814, 0]]}}, "values": {"formation_energy_eV_per_atom": -0.119, "energy_above_hull_meV_per_atom": 6, "cohesive_energy_eV_per_atom": 4.03, "band_gap_eV": 0.0, "states_at_fermi_level_per_eV_per_atom": 0.6, "unenhanced_sommerfeld_coefficient_mJ_per_K2_per_mol_of_atoms": 1.4, "density_g_per_cm3": 7.74, "volume_Å3_per_atom": 12.5, "magnetic_order": "ferromagnetic", "kind_of_order_is_decided_in_this_method": true, "net_moment_μB_per_formula_unit": 5.07, "dimensions_of_bonding": 3, "is_polar": false, "nearest_neighbours_Å": {"Ni–Ni": 2.26, "Ni–Zn": 2.57, "Ca–Ni": 2.94}, "neighbours": {"Ca": "16 Ni (8 at 2.94 and 8 at 3.16 Å) and 4 Zn at 3.20 Å", "Ni1": "8 Ni (4 at 2.35 and 4 at 2.37 Å) and 4 Zn at 2.69 Å [icosahedron]", "Ni2": "8 Ni at 2.37 to 2.52 Å, 2 Zn at 2.74 Å and 2 Ca at 2.94 Å [distorted icosahedron]", "Ni3": "7 Ni at 2.26 to 2.46 Å, 3 Zn (1 at 2.57 and 2 at 2.67 Å) and 2 Ca at 3.16 Å [icosahedron]", "Zn": "12 Ni at 2.57 to 2.74 Å, 1 Zn at 2.67 Å and 2 Ca at 3.20 Å"}, "lowest_mixture_of_other_formulas": [{"formula": "CaNi4Zn", "space_group": "P-6m2", "share_of_atoms": 0.5, "formation_energy_eV_per_atom": -0.166, "structure_is_by_analogy": true}, {"formula": "Ni", "share_of_atoms": 0.333}, {"formula": "NiZn", "space_group": "P4/mmm", "share_of_atoms": 0.167, "formation_energy_eV_per_atom": -0.254, "structure_is_from": "the Materials Project"}], "energy_above_that_mixture_meV_per_atom": 6}, "notes_on_the_results": {"notes": ["Learned potentials relaxed some other structures of this formula and put them higher, and DFT didn't calculate them. The nearest is in space group R-3m, and is estimated to lie about 75 meV per atom higher.", "The relaxed crystal is itself among the listed phases, one from Alexandria."]}, "run_times": {"relaxation_and_ground_state": ["The learned potential PET-OMat, first guess at the structure, which DFT may not use (24 atoms): 8 s on 4 vCPUs (Intel Xeon).", "r²SCAN single point, 2 runs (24 atoms): 26 s (128 k-points, light settings) and 44 s (45 k-points, spin-polarised) on 4 vCPUs (Intel Xeon).", "r²SCAN single point, 16 runs (spin-polarised): from 17 s (24 atoms, 128 k-points, light settings) to 2.5 min (48 atoms, 150 k-points) on 16 vCPUs, summing to 11 min.", "r²SCAN relaxation, 3 runs (spin-polarised): from 44 s (24 atoms, 128 k-points, 5 steps) to 2.0 min (48 atoms, 150 k-points, 4 steps) on 16 vCPUs (Intel Xeon), summing to 4.0 min.", "r²SCAN single point (24 atoms, 128 k-points, spin-polarised, light settings): 66 s on 16 vCPUs (Intel Xeon).", "r²SCAN single point with band energies (24 atoms, 300 k-points, bands at 98 k-points, spin-polarised): 97 s on 16 vCPUs (Intel Xeon).", "Together these used 4.7 vCPU-hours."]}}